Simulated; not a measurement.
{"film": "amorphous In₂O₃", "guest": "Ga", "method": "Plane-wave PAW DFT in our DFT code, at Γ, in fixed periodic cells with one added atom of the guest. Many starts were proposed by a learned potential, and r²SCAN found every structure here, with a cutoff of 330 eV, coarse grids and a held total spin. Energies are single points at those structures, with a free spin and the program's search for lower electronic states, in r²SCAN, r²SCAN+rVV10 and PBEsol at 570 eV, and in HSE06 and DD-PBE0 at 510 eV. (The cutoffs are smooth, and the program's warnings quote their upper ends, 10% higher.) Another method may prefer another site, spin or path than r²SCAN's. DD-PBE0 is PBE0 with 1/ε∞ of exact exchange, here 0.23. A full shell with a wide gap was tested for a magnetic state only in r²SCAN. There is no spin–orbit coupling, and no thermal or zero-point term. A cell's highest filled and lowest empty Kohn–Sham levels are given where they lie at the guest, shifted for its images, which can put them outside the gap.", "cells": "The film is modelled by 6 periodic cells, with no surface, which were chosen from 8 for a low energy and a wide gap. First the learned potential PET-MAD-S 1.6 quenched them from the melt at a median rate of about 60 K/ps, with springs to keep hot anions from pairing. r²SCAN, in an earlier build of our DFT code, then aged each by keeping whichever of over 100 local disturbances lowered it, and r²SCAN+rVV10 relaxed it to zero stress. This record uses 2 of them.", "check_against_measurements": "We found no measured energy of solution or charge level to check these against. Ten ions' bonds in silica, two silicate glasses and As₂Se₃ were a mean of 3.7% from those in X-ray absorption, and mostly too long, which missed our mark of 3%. The measured ions have compensating charges nearby, which these lack, and six are in a glass of another composition.", "known_errors": "Cells scatter by a median 0.14 eV, and in 10 trials another seed's first search moved the stablest energy by a mean of 0.15 eV (each about 6% of a typical one), and at worst by 0.65 eV. In cells four times as large, 9 energies at charge +1 moved by a mean of 0.02 eV (about 1%), 16 at +2 by 0.10 eV (2%), and 10 at higher charges by 0.25 eV (5%), and at worst by 0.53 eV. About a tenth of charged sites have a potential that is centred away from the guest, and can be further off. VASP's r²SCAN, at the same structures, differed from 21 energies of solution by a mean of 0.04 eV (1.5%). A search twice as hard found a site over 0.1 eV lower for 16 of 81 charges, and ended that much higher for 3. Real films have rarer and deeper sites, and other defects, than a few small cells do, and their density may differ.", "film_alone": {"atoms_in_a_cell": {"In": 42, "O": 63}, "density_g_per_cm3": 7.13, "r²SCAN_permittivity_at_Γ_as_a_median_of_three_cells": {"static": 15.25, "optical": 4.4}, "gap_at_Γ_eV": {"r²SCAN": 1.14, "r²SCAN+rVV10": 1.1, "PBEsol": 0.56, "HSE06": 2.1, "DD-PBE0": 2.64}}, "definitions": "An energy of solution is that of moving one atom from its own crystal (orthorhombic (α) Ga, relaxed in each semilocal method on a dense mesh), or from the vacuum, to the lowest site found in a cell. Any electrons go to or from the middle of that method's gap. A real contact sets another Fermi level, and each eV higher adds the charge × 1 eV, so a negative energy needn't mean that the metal dissolves. A charge is the whole cell's, and needn't be the guest's oxidation state. Its images are corrected by Kumagai and Oba's scheme. Charges from 0 to +3 were tried. A learned potential relaxed over 100 starts in a cell, in its voids and its bonds, and at each charge r²SCAN relaxed the lowest few and some others. In cell 1 r²SCAN also started from low sites found there for Ni, Fe and Co. The guest replaces no atom, so a slow reaction with the film could end lower. A charge has values only if r²SCAN leaves no loose electron, hole or spin in the film in at least half of the cells, though the film's own bonds may take up or give a pair of electrons. A level under 0 or over the gap lies in a band. Two of the film's atoms count as bonded up to 0.33 Å over their covalent radii's sum, unless both are Si, Ge, B or P and they share two or more N, O or C neighbours. A bond is listed as broken or made only if their distance also changes by over 0.5 Å, and a metal's contacts with metals, Si or Ge aren't listed.", "stablest_charge_at_mid-gap": {"r²SCAN": "+3", "r²SCAN+rVV10": "+3", "PBEsol": "+3", "HSE06": "+3", "DD-PBE0": "+3"}, "its_mean_energy_of_solution_eV": {"from_its_crystal": {"r²SCAN": -4.49, "r²SCAN+rVV10": -4.71, "PBEsol": -4.68}, "from_the_free_atom": {"r²SCAN": -7.33, "r²SCAN+rVV10": -7.74, "PBEsol": -7.74, "HSE06": -7.96, "DD-PBE0": -7.94}}, "references'_moments_μB": {"the_free_atom": 1.0}, "methods_agree_on": {"the_sign_from_its_crystal": true, "the_sign_from_the_free_atom": true}, "by_charge": {"+3": {"mean_from_its_crystal_eV": {"r²SCAN": -4.49, "r²SCAN+rVV10": -4.71, "PBEsol": -4.68}, "mean_from_the_free_atom_eV": {"r²SCAN": -7.33, "r²SCAN+rVV10": -7.74, "PBEsol": -7.74, "HSE06": -7.96, "DD-PBE0": -7.94}, "r²SCAN_lowest_sites": {"cell 1": {"from_its_crystal_eV": -3.74, "charge_correction_in_that_eV": 0.76, "film's_bonds_changed": {"broken": {"In–O": 11}, "made": {"In–O": 9}}, "neighbours_Å": "O 1.87, O 1.88, O 1.96, O 1.97, O 1.99", "guest's_Bader_charge_e": 1.95, "cell's_moment_μB": 0, "atoms_within_3.6_Å_of_the_guest_xyz": "O 1.54 -0.77 0.74; O -0.16 0.59 -1.78; O -1.76 0.67 0.54; O 0.77 1.75 0.48; O -0.61 -1.88 -0.19; In -2.58 -1.35 0.25; In 0.61 -2.47 1.64; In -2.16 1.34 -1.71; In 2.35 1.00 1.73; O -0.98 -1.30 2.64; In -0.84 2.90 1.00; In 1.06 2.53 -1.64; In 3.10 -0.82 -0.70; O 2.02 -1.68 -2.25; O -1.03 3.21 -1.06; In 0.76 -0.34 -3.45; O -3.05 -0.66 -1.77"}, "cell 2": {"charge_correction_in_that_eV": 0.78, "film's_bonds_changed": {"broken": {"In–O": 3}, "made": {"In–O": 1}}, "neighbours_Å": "O 1.85, O 1.85, O 1.86, O 1.87", "guest's_Bader_charge_e": 1.9, "cell's_moment_μB": 0, "atoms_within_3.6_Å_of_the_guest_xyz": "O -1.39 0.97 0.73; O -0.06 -1.47 1.13; O -0.04 -0.66 -1.74; O 1.48 1.09 0.37; In -2.17 -0.82 1.70; O 2.54 -1.54 0.14; O -2.68 -1.47 -0.36; In 1.18 2.73 -0.98; O -0.56 2.30 -2.08; In 1.86 -1.41 2.11; In -2.30 2.25 -0.73; In -2.08 -1.10 -2.39; In 3.17 0.01 -1.09; In 1.59 -2.86 -1.04; In 0.24 0.76 -3.37; O 2.16 1.45 -2.35"}}}}, "charges_with_no_value": {"0": "In r²SCAN an electron lies in the film, away from the guest, in most or all of the cells.", "+1": "In r²SCAN an electron lies in the film, away from the guest, in most or all of the cells.", "+2": "In r²SCAN an electron lies in the film, away from the guest, in most or all of the cells."}, "run_times": ["the guest's starting places, by geometry alone, 2 runs: 7 s each on 4 vCPUs (AMD EPYC).", "relaxations with a learned potential, and not DFT, 16 runs (106 atoms): 4 to 22 s each on one shared H100.", "relaxations at each charge, in r²SCAN at the searches' cutoff, in our DFT code, 2 runs (106 atoms): 1,121 to 1,234 s each on 8 vCPUs (Intel Xeon).", "relaxations at each charge, in r²SCAN at the searches' cutoff, in our DFT code (106 atoms): 134 s on 4 vCPUs (AMD EPYC 9755).", "single points in r²SCAN, then r²SCAN+rVV10, then PBEsol, with the search for lower states, in our DFT code, 4 runs (105 to 106 atoms): 98 to 228 s each on 8 vCPUs (AMD EPYC, Intel Xeon).", "single points in HSE06, then DD-PBE0, with the search for lower states, in our DFT code, 2 runs (105 atoms): 24 to 28 s each on one H200.", "relaxations of the film with the guest taken out, in r²SCAN at the searches' cutoff, in our DFT code, 2 runs (105 atoms): 63 to 167 s each on 4 vCPUs (AMD EPYC, AMD EPYC 9755).", "single points in HSE06, then DD-PBE0, with the search for lower states, in our DFT code, 2 runs (106 atoms): 27 to 38 s each on one H100.", "the free atom in r²SCAN, in our DFT code (1 atoms): 166 s on 8 vCPUs (AMD EPYC).", "the free atom in r²SCAN+rVV10, in our DFT code (1 atoms): 173 s on 8 vCPUs (AMD EPYC).", "the free atom in PBEsol, in our DFT code (1 atoms): 154 s on 8 vCPUs (AMD EPYC).", "the free atom in HSE06, in our DFT code (1 atoms): 164 s on 8 vCPUs (AMD EPYC).", "the free atom in DD-PBE0, in our DFT code (1 atoms): 427 s on 8 vCPUs (AMD EPYC).", "the guest's own crystal, relaxed in r²SCAN, in our DFT code (4 atoms): 36 s on 8 vCPUs (AMD EPYC).", "the guest's own crystal, relaxed in r²SCAN+rVV10, in our DFT code (4 atoms): 31 s on 8 vCPUs (AMD EPYC).", "the guest's own crystal, relaxed in PBEsol, in our DFT code (4 atoms): 22 s on 8 vCPUs (AMD EPYC)."]}